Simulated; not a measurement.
{"formula": "NiV3S6", "space_group": "P-1", "property": "Raman spectrum", "method": {"name": "harmonic modes at Γ, from force constants by displacements in r²SCAN", "program": "The DFT code, with our own scripts for the modes and their symmetries", "known_error": "In our tests on 8 metals, half of 23 measured Raman lines were met within 2.1%, but three were 13 to 15% off; none of those crystals had an imaginary mode at Γ."}, "notes": ["Only a few kinds of bond are examined in naming a mode's motion, so it may also stretch others.", "The lines' areas aren't calculated.", "Scattering by magnons is left out.", "The k-points can move a metal's low modes far: in our tests a denser mesh raised one by half in one metal, and made a large imaginary one real in another.", "Wavevectors q are in the reciprocal axes of the conventional cell.", "The remaining notes are on the crystal's structure and ground state.", "Without a U, r²SCAN can turn an insulating sulfide or selenide with moments into a metal, as r²SCAN did GaV₄S₈ in our tests, though most such metals had no gap in HSE06 either.", "r²SCAN can give a metal moments that are too large, or that the real one lacks, and can choose the wrong order."], "caution": "Some of these results are doubtful; see the notes after them.", "values": {"lines_allowed_by_symmetry": 12, "strongest_line_cm-1": null, "strongest_line_percent_of_area": null, "strongest_line_efficiency_1e-9_per_cm_per_sr": null, "total_efficiency_1e-9_per_cm_per_sr": null, "lines": [{"frequency_cm-1": 116, "symmetry": "Ag", "kinetic_energy_and_motion": "V 82%, S 18%"}, {"frequency_cm-1": 140, "symmetry": "Ag", "kinetic_energy_and_motion": "V 76%, S 24%"}, {"frequency_cm-1": 174, "symmetry": "Ag", "kinetic_energy_and_motion": "V 66%, S 34%"}, {"frequency_cm-1": 214, "symmetry": "Ag", "kinetic_energy_and_motion": "S 90%"}, {"frequency_cm-1": 237, "symmetry": "Ag", "kinetic_energy_and_motion": "S 95%"}, {"frequency_cm-1": 273, "symmetry": "Ag", "kinetic_energy_and_motion": "S 90%; stretches V–S"}, {"frequency_cm-1": 274, "symmetry": "Ag", "kinetic_energy_and_motion": "S 95%"}, {"frequency_cm-1": 288, "symmetry": "Ag", "kinetic_energy_and_motion": "S 96%"}, {"frequency_cm-1": 295, "symmetry": "Ag", "kinetic_energy_and_motion": "S 96%"}, {"frequency_cm-1": 323, "symmetry": "Ag", "kinetic_energy_and_motion": "S 80%, V 20%; stretches V–S"}, {"frequency_cm-1": 337, "symmetry": "Ag", "kinetic_energy_and_motion": "S 85%, V 15%; stretches V–S"}, {"frequency_cm-1": 369, "symmetry": "Ag", "kinetic_energy_and_motion": "S 97%"}], "optical_modes_by_where_symmetry_allows_them": {"Raman": "12Ag", "infrared": "15Au"}}, "structure": {"cell": {"a": 5.797, "b": 5.869, "c": 6.48, "alpha": 90.57, "beta": 115.53, "gamma": 119.19}, "sites": [["Ni", "1a", 0, 0, 0], ["V", "1g", 0, 0.5, 0.5], ["V", "2i", 0.3727, 0.1993, 0.5261], ["S", "2i", 0.1487, 0.9117, 0.7351], ["S", "2i", 0.164, 0.7558, 0.2517], ["S", "2i", 0.4985, 0.4074, 0.2431]], "relaxed_in": "r²SCAN", "starting_structure": "a calculated one from the Materials Project"}, "ground_state": {"method": "r²SCAN", "program": "dft", "energy_above_hull_meV_per_atom": 36, "magnetic_order": "ferrimagnetic"}, "notes_on_the_results": {"notes": ["In r²SCAN the crystal has no gap, so any laser would be in resonance.", "An imaginary frequency means that in r²SCAN the crystal would distort along that vibration. Moving the atoms along the vibration at 127i cm⁻¹ would lower the space group to P1.", "An imaginary mode, Au at 127i cm⁻¹, isn't Raman-active, and so isn't among the lines.", "Its harmonic spectrum, by frozen waves, has a mode of 148i cm⁻¹ at q = (0, 1/2, 1/2), so the crystal may distort at 0 K, and all of this is for the undistorted structure. r²SCAN can invent an imaginary mode in a magnetic metal: in our test it gave a stable ferromagnet (hcp Co) a large one, in two programs.", "The remaining notes are on the crystal's structure and ground state.", "The crystal's relaxation began in space group R-3 with 10 atoms in the primitive cell, and didn't keep that symmetry.", "Against the structure on which the magnetic orders were first compared, the lowest one's relaxation strains the crystal by up to 2.7% and shifts atoms by up to 0.14 Å."]}, "run_times": {"this_property": ["r²SCAN finite-difference Γ-point phonons with their ground state (10 atoms, 616 k-points, spin-polarised): 70 min on 16 vCPUs (Intel Xeon)."]}}